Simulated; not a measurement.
{"formula": "Nb4CuGaC2", "space_group": "P-6m2", "property": "orbital make-up of the electronic states", "method": {"name": "r²SCAN, with Löwdin's projections of the states", "program": "our DFT code", "known_error": "In our tests on 61 crystals, our DFT code and VASP agreed within 0.05 eV on a centre and 1 point on a share nine times in ten, but another choice of orbitals often changes a share by 10 to 60% of itself, and typically moves a centre by 0.1 eV, or by 0.3 for an early metal's d and 0.7 for a metal's p."}, "notes": ["Our DFT code projects the states on free atoms' orbitals, made orthogonal by Löwdin's method, and our own script averages over energy, so counts and shares are approximate.", "A shell's centre is the mean energy of the middle 80% of its filled states, over all its element's atoms, and its marks are the means around their 10% and 90% points. Its count includes its share of the bonds, so a formally empty shell has one too.", "Energies are from the Fermi level, and states are counted down to −12 eV, or −17 for Nb 4d, Ga 4s, Ga 4p and C 2p. A shell may have gaps between its marks, so its centre is a mean and needn't be a level. Weight in a distant band can pull a mark far out, and the centre too.", "Densities of states are of both spins, and are converged to about 5%, except beside narrow peaks and in dips. Those at the Fermi level are averaged over about 0.1 eV, so beside a steep edge they take in its tail.", "The rest of the states lies in shells that aren't named, such as most elements' outer s, or in no orbital, as between the atoms. Most metals' empty p shells aren't projected on, so their neighbours' counts and shares take in part of that weight."], "values": {"filled_shells": {"Nb 4d": {"electrons_per_atom": 4.1, "centre_eV": -3.14, "lower_mark_eV": null, "upper_mark_eV": -0.6}, "Cu 3d": {"electrons_per_atom": 9.6, "centre_eV": -3.13, "lower_mark_eV": -3.8, "upper_mark_eV": -2.2}, "Ga 4s": {"electrons_per_atom": 1.1, "centre_eV": -6.5, "lower_mark_eV": -8.9, "upper_mark_eV": -3.5}, "Ga 4p": {"electrons_per_atom": 2.1, "centre_eV": -2.99, "lower_mark_eV": -7.3, "upper_mark_eV": -1.4}, "C 2p": {"electrons_per_atom": 3.1, "centre_eV": -4.68, "lower_mark_eV": -6.0, "upper_mark_eV": -3.0}}, "states_at_the_fermi_level_per_eV_per_atom": 0.42, "mean_states_per_eV_per_atom_in_ranges_from_the_fermi_level": {"−1.5 to 0 eV": 0.48, "−0.3 to 0 eV": 0.4, "0 to 0.3 eV": 0.32, "0 to 1.5 eV": 0.51}, "shares_at_the_fermi_level_percent": {"Nb 4d": 82, "Cu 3d": 6, "C 2p": 3, "Ga 4p": 2, "the rest": 7}, "states_at_the_fermi_level_per_eV_per_atom_of_its_element": {"Nb 4d": 0.69, "Cu 3d": 0.2, "Ga 4s": 0.005, "Ga 4p": 0.07, "C 2p": 0.044}}, "structure": {"cell": {"a": 3.146, "c": 13.242}, "sites": [["Nb", "2g", 0, 0, 0.3362], ["Nb", "2h", "1/3", "2/3", 0.1532], ["Cu", "1a", 0, 0, 0], ["Ga", "1d", "1/3", "2/3", 0.5], ["C", "2i", "2/3", "1/3", 0.2429]], "relaxed_in": "r²SCAN", "starting_structure": "a calculated one from the Open Quantum Materials Database"}, "ground_state": {"method": "r²SCAN", "program": "our DFT code", "energy_above_hull_meV_per_atom": 107, "magnetic_order": "none"}, "notes_on_the_results": {"notes": ["Part of Nb 4d lies far down, among the s bands, which pull its lower mark down to −7.5 eV, so that isn't given as a value.", "Within 1.5 eV of the Fermi level the density of states, per eV and atom and averaged over about 0.1 eV, is highest (0.68) at +0.75 eV. Within 1.5 eV of the Fermi level it is lowest (0.28) at +0.20 eV."]}, "run_times": {"this_property": ["Our DFT code, r²SCAN single point with density of states (8 atoms, 507 k-points, 2,880-point k-mesh for the density of states): 1.9 min on 4 vCPUs (Intel Xeon)."]}}